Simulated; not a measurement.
{"formula": "BaGaTeO6", "space_group": "P-31c", "property": "orbital make-up of the electronic states", "method": {"name": "r²SCAN, with Löwdin's projections of the states", "program": "our DFT code", "known_error": "In our tests on 61 crystals, our DFT code and VASP agreed within 0.05 eV on a centre and 1 point on a share nine times in ten, but another choice of orbitals often changes a share by 10 to 60% of itself, and typically moves a centre by 0.1 eV, or by 0.3 for an early metal's d and 0.7 for a metal's p."}, "notes": ["Our DFT code projects the states on free atoms' orbitals, made orthogonal by Löwdin's method, and our own script averages over energy, so counts and shares are approximate.", "A shell's centre is the mean energy of the middle 80% of its filled states, over all its element's atoms, and its marks are the means around their 10% and 90% points. Its count includes its share of the bonds, so a formally empty shell has one too.", "What a shell has below the lowest energy that is counted, as in the 2s bands of N, O and F, is left out, so its count can be short.", "Energies are from the Fermi level, and states are counted down to −12 eV, or −17 for Ba 5p, Ga 4s and Te 5s. A shell may have gaps between its marks, so its centre is a mean and needn't be a level. Weight in a distant band can pull a mark far out, and the centre too.", "Densities of states are of both spins, and are converged to about 5%, except beside narrow peaks and in dips. Those at the Fermi level are averaged over about 0.1 eV, so beside a steep edge they take in its tail.", "The rest of the states lies in shells that aren't named, such as most elements' outer s, or in no orbital, as between the atoms. Most metals' empty p shells aren't projected on, so their neighbours' counts and shares take in part of that weight.", "The empty d shell of Ba is projected on for the shares, and not for the counts.", "The d shell of Ba is wide enough to take in part of the neighbours' states, so its weight at the Fermi level can be too high.", "These states are calculated without spin–orbit coupling, which would split Ba 5p and Te 5p.", "The remaining notes are on the crystal's structure and ground state.", "Without a U, r²SCAN can turn an insulating oxide or halide with moments into a metal.", "r²SCAN can give a metal moments that are too large, or that the real one lacks, and can choose the wrong order."], "structure": {"cell": {"a": 5.228, "c": 11.429}, "sites": [["Ba", "2b", 0, 0, 0], ["Ga", "2c", "1/3", "2/3", 0.25], ["Te", "2d", "2/3", "1/3", 0.25], ["O", "12i", 0.0078, 0.3928, 0.6543]], "relaxed_in": "r²SCAN", "starting_structure": "a calculated one from the Alexandria database"}, "values": {"filled_shells": {"Ba 5p": {"electrons_per_atom": 5.9, "centre_eV": -9.91, "lower_mark_eV": -10.2, "upper_mark_eV": -8.5}, "Ga 4s": {"electrons_per_atom": 0.5, "centre_eV": -5.52, "lower_mark_eV": -8.5, "upper_mark_eV": -4.5}, "Ga 4p": {"electrons_per_atom": 0.7, "centre_eV": -3.43, "lower_mark_eV": -5.5, "upper_mark_eV": -1.9}, "Te 5s": {"electrons_per_atom": 0.7, "centre_eV": -8.85, "lower_mark_eV": -10.1, "upper_mark_eV": -8.1}, "Te 5p": {"electrons_per_atom": 1.2, "centre_eV": -4.75, "lower_mark_eV": -5.3, "upper_mark_eV": -3.7}, "O 2p": {"electrons_per_atom": 5.0, "centre_eV": -2.06, "lower_mark_eV": -5.3, "upper_mark_eV": -0.5}}, "states_at_the_fermi_level_per_eV_per_atom": 0.69, "mean_states_per_eV_per_atom_in_ranges_from_the_fermi_level": {"−1.5 to 0 eV": 1.17, "−0.3 to 0 eV": 0.39, "0 to 0.3 eV": 0.37, "0 to 1.5 eV": 0.073}, "shares_at_the_fermi_level_percent": {"O 2p": 96, "Ba 5d": 1, "the rest": 3}, "states_at_the_fermi_level_per_eV_per_atom_of_its_element": {"Ba 5d": 0.056, "Ga 4s": 0.0, "Ga 4p": 0.007, "Te 5s": 0.001, "Te 5p": 0.003, "O 2p": 1.0}}, "ground_state": {"method": "r²SCAN", "program": "our DFT code", "energy_above_hull_meV_per_atom": 118, "magnetic_order": "ferromagnetic", "kind_of_order_is_decided_in_this_method": false}, "notes_on_the_results": {"notes": ["Within 1.5 eV of the Fermi level the density of states, per eV and atom and averaged over about 0.1 eV, is highest (1.62) at −1.00 eV. It stays above half of that from −1.68 to −0.38 eV, which reaches beyond those 1.5 eV. Within 1.5 eV of the Fermi level it is lowest (0.000) at the upper end of that range."]}, "run_times": {"this_property": ["Our DFT code, r²SCAN single point with density of states, 2 runs (18 atoms, 192 k-points, 1,350-point k-mesh for the density of states, spin-polarised): 56 to 64 s each on 16 vCPUs (AMD EPYC).", "Of these, the runs added for the analysis of the shells (methods run: r²SCAN) used 17 vCPU-minutes.", "Of these, the runs added for the analysis of the Fermi level (methods run: r²SCAN) used 15 vCPU-minutes.", "A calculation may also rest on runs that weren't added for it."]}}